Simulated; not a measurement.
{"title": "Li dissolved in Ru", "series": ["Guests in Ru, on the host's site", "Li in elemental metals, on the host's site"], "method": "Plane-wave PAW DFT in our DFT code, in a neutral periodic cell of the ideal crystal, of fixed size, at 0 K, with no zero-point energy or spin–orbit coupling. The learned potential PET-OMat-S 1.0 proposed starting structures, and gives none of the values. r²SCAN relaxed them with quicker settings: a 3×3×2 k-mesh, a smearing of 0.2 eV, coarser grids, larger cores for a host's late metals, and plane waves that fade out around 390 eV. r²SCAN's energies are single points at those structures, on a 6×6×5 mesh (interpolated from a coarser one) with that cutoff at 450 eV and a search for lower electronic and magnetic states, and are extrapolated from a smearing of 0.1 eV to none. PBEsol, RPBE and optB86b-vdW gave single points on the coarse mesh, with spin only where r²SCAN has moments and with those structures stretched to each one's own lattice, and take r²SCAN's correction for the mesh.", "definitions": "A solution energy is that of putting one guest atom in the crystal, and is positive where that costs energy. The guest comes from body-centred cubic Li. A removed host atom joins the host. A relaxation volume is by how much the defect would swell the crystal at a fixed shape (which the bulk modulus also assumes), from the cell's pressure. The strain energy is roughly what that swelling would take off the solution energy, and hasn't been taken off. A route's highest saddle includes the making of any vacancy, and so is its activation energy in equilibrium, along its easiest direction. Routes and sites that aren't listed aren't compared, and may be lower.", "known_errors": "These solution energies haven't been checked against measurements. In metals, solutes' activation energies by vacancies were on average 6% off the measured ones, and their differences 74%. That misses our mark for the differences. In tests, a final mesh 1.6 times as dense moved 9 solution energies by 0.03 eV on average (0.9% of their size, and 0.06 eV at most). Cells of twice the size moved 15 solution energies by 0.05 eV on average (1.4% of their size, and 0.19 eV at most). VASP in our DFT code's place moved 9 solution energies by 0.01 eV on average (0.3% of their size, and 0.03 eV at most).", "host": {"name": "Ru", "structure": "hexagonal close-packed", "space_group": "P6_3/mmc (194)", "r²SCAN lattice constants, Å": [2.704, 2.704, 4.263], "r²SCAN bulk modulus, GPa": 338, "supercell": "96 sites, at least 10.82 Å from their images"}, "sites": {"on the Ru site": {"solution energy, eV": {"r²SCAN": 1.04, "PBEsol": 1.16, "RPBE": 0.96, "optB86b-vdW": 1.08}, "agreement": "r²SCAN, PBEsol, RPBE and optB86b-vdW put it from 0.96 to 1.16 eV, a spread of 19% of r²SCAN's value.", "in r²SCAN": {"guest's nearest atoms' distances, Å": {"Ru": [2.65, 2.65, 2.65, 2.65, 2.65, 2.65, 2.71, 2.71, 2.71, 2.72, 2.72, 2.72]}, "guest's Bader charge, e": 0.83, "guest's Bader volume, Å³": 2.8, "guest's moment, μB": 0.0, "relaxation volume, Å³": -1.3, "those distances in the perfect crystal, Å": {"Ru": [2.64, 2.64, 2.64, 2.64, 2.64, 2.64, 2.7, 2.7, 2.7, 2.7, 2.7, 2.7]}, "guest's distance from the site, Å": 0.0, "largest move of a host atom, Å": 0.02, "strain energy of the fixed cell, eV": 0.0, "atoms around the guest (x y z from it, Å)": "Ru 0.00 1.55 -2.15; Ru 1.34 -0.78 2.15; Ru 0.00 1.55 2.15; Ru 1.34 -0.78 -2.15; Ru -1.35 -0.78 -2.15; Ru -1.35 -0.78 2.15; Ru 1.35 -2.35 0.00; Ru 2.71 0.00 0.00; Ru 1.36 2.35 0.00; Ru -1.36 2.35 0.00; Ru -2.72 0.00 0.00; Ru -1.36 -2.35 0.00"}}}, "compared": {"each route's highest saddle over the guest on its lowest site, eV": {"by vacancies": {"r²SCAN": 4.56, "PBEsol": 4.83, "RPBE": 4.25, "optB86b-vdW": 4.61}}}, "run_times": ["r²SCAN relaxation of the perfect supercell, in our DFT code (96 atoms): 94 s on 16 vCPUs (AMD EPYC).", "r²SCAN single points at the full cutoff, on the fine mesh with a search for lower electronic states, and on the coarse mesh, in our DFT code, 2 runs (96 atoms): 882 to 2,610 s each on 16 vCPUs (AMD EPYC, Intel Xeon).", "single points in PBEsol, RPBE, optB86b-vdW, in our DFT code, 2 runs (96 atoms): 190 to 343 s each on 8 vCPUs (AMD EPYC).", "relaxations of a reference crystal or molecule in each functional, in our DFT code, 4 runs (2 atoms): 6 to 16 s each on 8 vCPUs (AMD EPYC, Intel Xeon).", "a search for single sites' forms with the learned potential PET-OMat-S 1.0, which only proposes structures (96 atoms): 59 s on 4 vCPUs (AMD EPYC).", "r²SCAN relaxations of one site, in our DFT code (96 atoms): 114 s on 8 vCPUs (Intel Xeon)."]}